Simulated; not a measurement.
{"formula": "Bi2O2(SeO3)", "space_group": "Aem2", "property": "relaxed structure and ground state", "method": {"name": "r²SCAN0", "program": "dft", "in_general": "The crystal is relaxed with density functional theory in a plane-wave PAW code, using r²SCAN0, a hybrid of r²SCAN with a quarter of exact exchange, with spin. DFT starts from a learned potential's guess (PET-MAD or PET-OMat) where that lies near the starting structure, and from the starting structure too where the guess goes far. A few collinear magnetic orders are tried wherever a moment survives, and the relaxation keeps the starting symmetry unless such an order lowers it. All this is at 0 K, for perfectly ordered crystals, without zero-point energy, spin–orbit coupling, a Hubbard U or long-range dispersion forces. Here r²SCAN relaxes each crystal first and searches its magnetic orders. r²SCAN0 then relaxes it again on a coarser k-mesh, and its energy is corrected to the usual mesh by the change that r²SCAN shows between the two. In HSE06, where we tested it, that leaves an error of about 2 meV per atom in an insulator, and up to 20 in a metal. Where both functionals give a crystal no moments and a gap of over 0.15 eV, and r²SCAN shows that the coarser mesh displaces its structure, that is corrected in the same way.", "caveats": ["Spin–orbit coupling, which is left out, may narrow this gap. In our tests on 266 insulators with bismuth, pooled over methods from PBE and r²SCAN to hybrids and G₀W₀, it took 0.45 eV off the gap in the median, and up to 1.7."]}, "structure": {"cell": {"a": 11.511, "b": 16.263, "c": 5.463}, "sites": [["Bi", "4c", 0.1223, 0.25, 0], ["Bi", "4c", 0.3756, 0.25, 0.4589], ["Bi", "8d", 0.1077, 0.0853, 0.4527], ["Se", "8d", 0.3555, 0.0872, 0.9499], ["O", "4a", 0, 0, 0.2507], ["O", "4c", 0.2054, 0.25, 0.3507], ["O", "8d", 0.0167, 0.1607, 0.1768], ["O", "8d", 0.2292, 0.0576, 0.075], ["O", "8d", 0.3029, 0.156, 0.7444], ["O", "8d", 0.415, 0.1481, 0.1646]], "relaxed_in": "r²SCAN0", "starting_structure": "a measured one from the Crystallography Open Database", "before_relaxation": {"space_group": "Aem2", "cell": {"a": 11.425, "b": 16.244, "c": 5.487}, "sites": [["Bi", "4c", 0.1211, 0.25, 0], ["Bi", "4c", 0.3767, 0.25, 0.4642], ["Bi", "8d", 0.1106, 0.0854, 0.4611], ["Se", "8d", 0.3582, 0.0867, 0.9544], ["O", "4a", 0, 0, 0.2511], ["O", "4c", 0.2027, 0.25, 0.3631], ["O", "8d", 0.0123, 0.1619, 0.1891], ["O", "8d", 0.2312, 0.0565, 0.0801], ["O", "8d", 0.3046, 0.155, 0.7471], ["O", "8d", 0.4191, 0.1487, 0.1661]]}}, "values": {"volume_Å3_per_atom": 15.98, "density_g_per_cm3": 7.49, "formation_energy_eV_per_atom": -1.127, "band_gap_eV": 5.28, "least_direct_gap_eV": 5.35, "magnetic_order": "none"}, "measured": ["Measured at an unlisted temperature: a = 11.425 Å, b = 16.244 Å and c = 5.487 Å (Rademacher et al., Zeitschrift für Kristallographie - New Crystal Structures 216, 29, 2001; COD 8100904). The relaxed volume is 0.4% larger. In the measured cell, the relaxed fractional coordinates put every atom within 0.07 Å of its measured place."], "notes_on_the_results": {"notes": ["Relaxed Bi₂O₂(SeO₃): space group Aem2, 32 atoms in the primitive cell, 15.98 Å³ per atom, 7.49 g/cm³", "Neighbours: Bi1 has 7 O (3 at 2.13 to 2.14 and 4 at 2.79 to 2.93 Å) [BiO₃ trigonal pyramid; 2 more O at 3.39 Å]. Bi2 has 5 O (1 at 2.05, 2 at 2.34 and 2 at 2.35 Å). Bi3 has 8 O at 2.16 to 2.99 Å. Se has 3 O (2 at 1.68 and 1 at 1.70 Å) [SeO₃ trigonal pyramid]. O1 has 4 Bi (2 at 2.16 and 2 at 2.47 Å, the nearest two 119° apart). O2 has 4 Bi (1 at 2.05, 1 at 2.14 and 2 at 2.96 Å, the nearest two 133° apart). O3 has 4 Bi (3 at 2.13 to 2.25 and 1 at 2.79 Å). O4 has 1 Se at 1.68 Å and 2 Bi at 2.53 and 2.79 Å. O5 has 1 Se at 1.70 Å and 3 Bi (1 at 2.34, 1 at 2.93 and 1 at 2.99 Å). O6 has 1 Se at 1.68 Å and 1 Bi at 2.35 Å (Se–O–Bi 144°). The shortest Bi–Bi distance is 3.65 Å.", "The strongest bonds, judged by their lengths, form layers, and the shortest contact between those is Bi–O at 3.13 Å.", "Formation energy: −1.127 eV per atom, from rhombohedral Bi (space group R-3m), trigonal Se (space group P3_121) and O₂ molecules.", "Magnetism: no moments.", "r²SCAN had relaxed the crystal to 16.19 Å³ per atom.", "Band gap (r²SCAN0): 5.28 eV, indirect, from a point near k = (0.5, 1, 0.17) to the zone-boundary point k = (0.5, 0, 0). The least direct gap is 5.35 eV, at the zone-boundary point k = (0.5, 1, 0). Spin–orbit coupling, which is left out, may narrow this gap. In our tests on 266 insulators with bismuth, pooled over methods from PBE and r²SCAN to hybrids and G₀W₀, it took 0.45 eV off the gap in the median, and up to 1.7. On this structure r²SCAN's gap is 3.57 eV, and its least direct gap is 3.65 eV. Here k is in the reciprocal axes of the conventional cell."]}, "run_times": {"this_calculation": ["The learned potential PET-MAD, first guess at the structure, which DFT may not use (32 atoms): 16 s on 4 vCPUs (AMD EPYC).", "r²SCAN single point, 2 runs (32 atoms): 12 s (6 k-points) and 52 s (16 k-points, spin-polarised) on 4 vCPUs (AMD EPYC).", "r²SCAN single point (32 atoms, 96 k-points): 22 s on 16 vCPUs (AMD EPYC).", "r²SCAN relaxation, 2 runs (32 atoms): 30 s (16 k-points, 8 steps) and 52 s (96 k-points, 2 steps) on 16 vCPUs (Intel Xeon).", "r²SCAN0 relaxation (32 atoms, 6 k-points, 10 steps): 2.9 min on 16 vCPUs (AMD EPYC).", "r²SCAN single point with band energies, 2 runs (32 atoms, 24 k-points): 24 s (bands at 50 k-points) and 53 s (bands at 41 k-points) on 16 vCPUs.", "r²SCAN0 single point with band energies (32 atoms, 12 k-points, bands at 3 k-points): 59 s on 16 vCPUs (AMD EPYC).", "Together these used 1.9 vCPU-hours."]}}